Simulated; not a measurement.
{"formula": "Sc3Ge7", "space_group": "Cmmm", "property": "relaxed structure and formation energy", "method": {"name": "r²SCAN", "program": "dft", "known_error": "On alloys and other crystals with few anions or none in our tests, it missed measured formation enthalpies by 0.05 eV per atom and volumes by 1.5% on average. Its competing phases and elements may have used one too. Put on one zero, their energies agreed within 0.13 meV per atom in nine of ten, but about one magnetic run in fifty ended in another state."}, "notes": ["A learned potential took the relaxation's first steps, and DFT finished it. No distortion of lower symmetry was looked for, except any that an order of spins or orbitals brings, so the crystal may be unstable against one.", "The hull is built from a list of measured and predicted phases of these elements, in the same method. Most of those were relaxed by a learned potential and then loosely by DFT, which in a few left the potential's cell as it was.", "In our tests the cohesive energies of 22 transition metals missed by 0.4 eV per atom on average, and a compound carries its elements' errors in proportion.", "The states at the Fermi level are averaged over about 0.1 eV.", "A label such as Sc1 counts that element's sites, in the structure's order.", "The formation energy is relative to hcp Sc (ferromagnetic in r²SCAN, unlike the real metal; the moments lower it by about 40 meV per atom) and diamond Ge.", "Our list of phases has no other structure of this formula, so none was compared."], "values": {"formation_energy_eV_per_atom": -0.454, "energy_above_hull_meV_per_atom": 83, "cohesive_energy_eV_per_atom": 4.38, "band_gap_eV": 0.0, "states_at_fermi_level_per_eV_per_atom": 0.32, "unenhanced_sommerfeld_coefficient_mJ_per_K2_per_mol_of_atoms": 0.75, "density_g_per_cm3": 5.89, "volume_Å3_per_atom": 18.12, "magnetic_order": "none", "dimensions_of_bonding": 3, "is_polar": false, "nearest_neighbours_Å": {"Ge–Ge": 2.54, "Sc–Ge": 2.74}, "neighbours": {"Sc1": "12 Ge (4 at 2.74 and 8 at 3.00 Å) [cuboctahedron]", "Sc2": "10 Ge (4 at 2.83, 4 at 2.92 and 2 at 3.08 Å) and 2 Sc at 3.65 Å", "Ge1": "4 Sc at 2.74 Å and 8 Ge (4 at 2.98 and 4 at 3.02 Å) [cuboctahedron]", "Ge2": "2 Ge at 2.54 Å (98° apart) and 6 Sc (4 at 2.83 and 2 at 3.08 Å)", "Ge3": "6 Ge (4 at 2.74 and 2 at 3.02 Å) and 4 Sc (2 at 2.92 and 2 at 3.00 Å)", "Ge4": "6 Ge (4 at 2.74 and 2 at 2.98 Å) and 4 Sc (2 at 2.92 and 2 at 3.00 Å)"}, "lowest_mixture_of_other_formulas": [{"formula": "ScGe", "space_group": "Cmcm", "share_of_atoms": 0.6, "formation_energy_eV_per_atom": -0.895, "structure_is_from": "the Materials Project"}, {"formula": "Ge", "share_of_atoms": 0.4}], "energy_above_that_mixture_meV_per_atom": 83}, "structure": {"cell": {"a": 3.843, "b": 24.123, "c": 3.91}, "sites": [["Sc", "2a", 0, 0, 0], ["Sc", "4j", 0, 0.3144, 0.5], ["Ge", "2c", 0.5, 0, 0.5], ["Ge", "4i", 0, 0.2156, 0], ["Ge", "4i", 0, 0.4045, 0], ["Ge", "4j", 0, 0.0944, 0.5]], "relaxed_in": "r²SCAN", "before_relaxation": {"source": "a calculated one from the Open Quantum Materials Database", "space_group": "Cmmm", "cell": {"a": 3.874, "b": 23.88, "c": 3.955}, "sites": [["Sc", "2a", 0, 0, 0], ["Sc", "4j", 0, 0.3124, 0.5], ["Ge", "2c", 0.5, 0, 0.5], ["Ge", "4i", 0, 0.2138, 0], ["Ge", "4i", 0, 0.4038, 0], ["Ge", "4j", 0, 0.0956, 0.5]]}}, "notes_on_the_results": {"notes": ["The relaxed crystal is itself among the listed phases, one from OQMD.", "No lower state came from starting with parallel spins."]}, "run_times": {"relaxation_and_ground_state": ["The learned potential PET-MAD, first guess at the structure, which DFT may not use (10 atoms): 11 s on 4 vCPUs (AMD EPYC).", "r²SCAN single point, 4 runs (10 atoms): from 9 s (243 k-points, light settings) to 18 s (243 k-points, spin-polarised, light settings) on 4 vCPUs (AMD EPYC), summing to 52 s.", "r²SCAN single point (10 atoms, 640 k-points): 9 s on 16 vCPUs (AMD EPYC).", "r²SCAN relaxation, 2 runs (10 atoms, 5 steps): 8 s (200 k-points) and 11 s (640 k-points) on 16 vCPUs (AMD EPYC).", "r²SCAN single point with band energies (10 atoms, 240 k-points, bands at 270 k-points): 17 s on 16 vCPUs (AMD EPYC).", "Together these used 16 vCPU-minutes."]}}